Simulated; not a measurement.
{"formula": "YOsB4", "space_group": "Pbam", "property": "Bader charges", "method": {"name": "r²SCAN, with Bader's analysis of the density", "program": "our DFT code", "known_error": "In our tests on over 100 crystals, our DFT code's and VASP's mean charges of an element differed by 0.01 e in the median, and by about 0.3 e at most, in perchlorates, where our DFT code's match a calculation with all the electrons."}, "notes": ["A Bader charge is not an oxidation state: in a salt it's usually smaller, and in an alloy it also counts how the atoms share the space.", "Our own script averages the atoms' charges, and gives any maximum of the density on a bond between two like atoms of a non-metal or metalloid to those atoms.", "Electrons between the atoms, as in an electride, count as an atom's unless the density has a maximum there.", "The values leave out spin–orbit coupling."], "values": {"mean_charges_e": {"Y": 1.81, "Os": -0.09, "B": -0.43}, "mean_basin_volumes_Å3": {"Y": 12.4, "Os": 15.5, "B": 8.3}}, "structure": {"cell": {"a": 5.957, "b": 11.527, "c": 3.566}, "sites": [["Y", "4g", 0.1281, 0.1501, 0], ["Os", "4g", 0.1407, 0.4066, 0], ["B", "4h", 0.025, 0.691, 0.5], ["B", "4h", 0.1121, 0.5466, 0.5], ["B", "4h", 0.137, 0.97, 0.5], ["B", "4h", 0.2116, 0.8146, 0.5]], "relaxed_in": "r²SCAN", "starting_structure": "a calculated one from the Materials Project"}, "ground_state": {"method": "r²SCAN", "program": "our DFT code", "energy_above_hull_meV_per_atom": 0, "magnetic_order": "none"}, "run_times": {"this_property": ["Our DFT code, r²SCAN single point with Bader charges (24 atoms, 360 k-points): 25 s on 16 vCPUs (AMD EPYC)."]}}